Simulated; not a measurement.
{"formula": "Y2SiSe", "space_group": "C2/c", "property": "plasma frequency and Fermi velocity", "method": {"name": "r²SCAN", "program": "The DFT code and BoltzTraP2 26.3.1", "known_error": "In our tests on 28 metals, its plasma frequencies missed the measured ones by 13% in the median and were mostly too high, most of all in the magnets Fe and FeSn, at 1.7 and 2.6 times the measured."}, "notes": ["BoltzTraP2 interpolated the bands from 9496 irreducible k-points. The sums over the Fermi surface are at 300 K, without spin–orbit coupling. The plasma frequency is Drude's, unscreened. All electrons are taken to have one mean free path λ, which isn't calculated. Correlations that make electrons heavier are left out."], "structure": {"cell": {"a": 8.258, "b": 16.439, "c": 7.126, "beta": 124.86}, "sites": [["Y", "8f", 0.2338, 0.0627, 0.2395], ["Y", "8f", 0.2449, 0.1877, 0.7398], ["Si", "4e", 0, 0.1903, 0.25], ["Si", "4e", 0, 0.9347, 0.25], ["Se", "4e", 0, 0.4401, 0.25], ["Se", "4e", 0, 0.6848, 0.25]], "relaxed_in": "r²SCAN", "starting_structure": "a calculated one from the Alexandria database"}, "values": {"plasma_frequency_eV": 1.89, "rms_fermi_velocity_1e5_m_per_s": 5.13, "resistivity_times_mean_free_path_1e-16_ohm_m2": 73.7, "lowest_plasma_frequency_eV": 1.72, "highest_plasma_frequency_eV": 2.08, "resistivity_times_mean_free_path_along_best_axis_1e-16_ohm_m2": 61.1, "resistivity_times_mean_free_path_along_worst_axis_1e-16_ohm_m2": 87.4}, "ground_state": {"method": "r²SCAN", "program": "dft", "energy_above_hull_meV_per_atom": 19, "magnetic_order": "none"}, "notes_on_the_results": {"notes": ["The plasma frequency is 2.08 eV at 15° from c, 1.85 along b and 1.72 at 15° from the normal to the bc plane, with a root mean square of 1.89. On their own k-mesh, these sums have 0.13 states per eV and atom at the Fermi level.", "The resistivity times λ is 61.1 × 10⁻¹⁶ Ω m² at 17° from c, 77.5 along b and 87.4 at 17° from the normal to the bc plane, with a harmonic mean of 73.7.", "The remaining notes are on the crystal's structure and ground state.", "Another structure of this formula, one from Alexandria in space group I4_1/amd, lies 7 meV per atom below the crystal."]}, "run_times": {"this_property": ["r²SCAN single point with band energies, 19 runs (16 atoms, 120 k-points): from 20 s (bands at 320 k-points) to 3.5 min (bands at 1,356 k-points) on 16 vCPUs, summing to 27 min.", "BoltzTraP2, band interpolation and Boltzmann transport, 4 runs (16 atoms, 6 bands): from 3 s (62 irreducible k-points) to 7 s (1,158 irreducible k-points) on 4 vCPUs (AMD EPYC), summing to 17 s.", "BoltzTraP2, band interpolation and Boltzmann transport, 2 runs (16 atoms, 6 bands): 33 s (3,274 irreducible k-points) and 4.4 min (9,496 irreducible k-points) on 32 vCPUs (Intel Xeon).", "Together these used 10 vCPU-hours."]}}